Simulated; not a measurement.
{"formula": "Na3BN2", "space_group": "P2_1/c", "property": "effective masses", "method": {"name": "r²SCAN without spin–orbit coupling or phonons, as the bare bands' conductivity masses, averaged over each edge's carriers at 300 K", "program": "Our DFT code and BoltzTraP2 26.3.1", "known_error": "We have no test on bands as narrow as its holes', whose masses depend strongly on the functional, and whose real carriers often hop as small polarons, while in our tests the electrons' masses of 12 semiconductors were 8% off HSE06's."}, "notes": ["A carrier's mass is the harmonic mean over directions.", "The distance to the next band is the least at one k-point, among the states within 0.1 eV of the edge.", "Coordinates of k are in the reciprocal axes of the conventional cell.", "The remaining notes are on the crystal's structure and ground state.", "The gap in r²SCAN is typically 20 to 30% too narrow, by our tests."], "structure": {"cell": {"a": 5.679, "b": 7.887, "c": 7.819, "beta": 111.3}, "sites": [["Na", "4e", 0.24, 0.0206, 0.378], ["Na", "4e", 0.2513, 0.032, 0.9917], ["Na", "4e", 0.258, 0.7084, 0.1865], ["B", "4e", 0.2141, 0.178, 0.6764], ["N", "4e", 0.0097, 0.2204, 0.1296], ["N", "4e", 0.4173, 0.075, 0.7236]], "relaxed_in": "r²SCAN", "starting_structure": "a measured one from the Crystallography Open Database"}, "values": {"electron_mass_mₑ": 0.46, "electron_masses_by_direction_mₑ": {"at 7° from c": 0.4, "along b": 0.48, "at 7° from the normal to the bc plane": 0.52}, "electron_density_of_states_mass_mₑ": 0.46, "effective_density_of_conduction_states_at_300_K_per_cm3": 7.8e+18, "conduction_bottom_at": "Γ", "distance_to_the_next_conduction_band_eV": 2.24, "hole_mass_mₑ": 4.0, "hole_masses_by_direction_mₑ": {"at 7° from c": 2.9, "at 7° from the normal to the bc plane": 4.3, "along b": 6.0}, "hole_density_of_states_mass_mₑ": 3.8, "effective_density_of_valence_states_at_300_K_per_cm3": 1.9e+20, "valence_top_at": "zone-boundary point k = (0.5, 0, 0)", "distance_to_the_next_valence_band_eV": 0.0}, "ground_state": {"method": "r²SCAN", "program": "our DFT code", "energy_above_hull_meV_per_atom": 0, "magnetic_order": "none"}, "notes_on_the_results": {"notes": ["The remaining notes are on the crystal's structure and ground state.", "Only estimates put some other structures of this formula higher, so one may still be lower. They rest on stored DFT results in ABINIT's r²SCAN and our DFT code's r²SCAN+rVV10, shifted by a fit to the scale of our DFT code's r²SCAN. Only the shift depends on structures that a learned potential relaxed."]}, "run_times": {"this_property": ["Our DFT code, r²SCAN single point with band energies, 6 runs (24 atoms, 36 k-points): from 8 s (bands at 48 k-points) to 20 s (bands at 320 k-points) on 16 vCPUs (AMD EPYC), summing to 92 s.", "BoltzTraP2, band interpolation and Boltzmann transport (24 atoms, 7 bands, 555 irreducible k-points): 31 s on 4 vCPUs (AMD EPYC).", "Together these used 27 vCPU-minutes."]}}